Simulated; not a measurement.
{"formula": "Lu5Ge3", "space_group": "P6_3/mcm", "property": "relaxed structure and ground state", "method": {"name": "rev-vdW-DF2", "program": "VASP 6.6.1", "in_general": "The crystal is relaxed with density functional theory in VASP, a plane-wave PAW code, using rev-vdW-DF2, a nonlocal van der Waals functional, with spin. DFT starts from a learned potential's guess (PET-MAD or PET-OMat) where that lies near the starting structure, and from the starting structure too where the guess goes far. A few collinear magnetic orders are tried wherever a moment survives, and the relaxation keeps the starting symmetry unless such an order lowers it. All this is at 0 K, for perfectly ordered crystals, without zero-point energy, spin–orbit coupling or a Hubbard U. VASP gives the energies, forces and stresses, and our own optimiser moves the atoms and the cell, with the stress corrected for the finite cutoff."}, "values": {"volume_Å3_per_atom": 22.6, "density_g_per_cm3": 10.04, "formation_energy_eV_per_atom": -0.797, "band_gap_eV": 0.0, "magnetic_order": "none"}, "structure": {"cell": {"a": 8.233, "c": 6.159}, "sites": [["Lu", "4d", "1/3", "2/3", 0], ["Lu", "6g", 0.2401, 0, 0.25], ["Ge", "6g", 0.6058, 0, 0.25]], "relaxed_in": "rev-vdW-DF2", "starting_structure": "a calculated one from the Materials Project", "before_relaxation": {"space_group": "P6_3/mcm", "cell": {"a": 8.233, "c": 6.204}, "sites": [["Lu", "4d", "1/3", "2/3", 0], ["Lu", "6g", 0.2412, 0, 0.25], ["Ge", "6g", 0.6064, 0, 0.25]]}}, "notes_on_the_results": {"notes": ["Relaxed Lu₅Ge₃: space group P6_3/mcm, 16 atoms in the primitive cell, 22.60 Å³ per atom, 10.04 g/cm³", "Neighbours: Lu1 has 6 Ge at 2.96 Å and 8 Lu (2 at 3.08 and 6 at 3.55 Å). Lu2 has 5 Ge (2 at 2.83, 1 at 3.01 and 2 at 3.33 Å) and 10 Lu (2 at 3.42, 4 at 3.55 and 4 at 3.66 Å). Ge has 9 Lu at 2.83 to 3.33 Å. The shortest Ge–Ge distance is 3.54 Å.", "Formation energy: −0.797 eV per atom, from hcp Lu (space group P6_3/mmc) and Ge (space group Fd-3m).", "Magnetism: no moments. No lower state came from starting with parallel spins.", "Band gap (rev-vdW-DF2): none, so it is a metal. The density of states at the Fermi level, averaged over about 0.1 eV, is 0.47 per eV per atom."]}, "run_times": {"this_calculation": ["VASP, rev-vdW-DF2 single point, 4 runs (16 atoms): from 99 s (80 k-points, light settings) to 3.0 min (80 k-points, spin-polarised, light settings) on 32 vCPUs, summing to 8.9 min.", "The learned potential PET-OMat, finite-difference Hessian to precondition DFT's relaxation (16 atoms): 11 s on 4 vCPUs (AMD EPYC).", "VASP, rev-vdW-DF2 relaxation (16 atoms, 80 k-points, 4 steps): 6.0 min on 32 vCPUs (Intel Xeon).", "VASP, rev-vdW-DF2 single point with band energies (16 atoms, 175 k-points, bands at 64 k-points): 5.7 min on 32 vCPUs (AMD EPYC).", "Together these used 11 vCPU-hours."]}}